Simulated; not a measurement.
{"formula": "Sr2SnBi4", "space_group": "P-4m2", "property": "orbital make-up of the electronic states", "method": {"name": "r²SCAN+rVV10, with Löwdin's projections of the states", "program": "our DFT code", "known_error": "In our tests on 61 crystals, our DFT code and VASP agreed within 0.05 eV on a centre and 1 point on a share nine times in ten, but another choice of orbitals often changes a share by 10 to 60% of itself, and typically moves a centre by 0.1 eV, or by 0.3 for an early metal's d and 0.7 for a metal's p."}, "notes": ["Our DFT code projects the states on free atoms' orbitals, made orthogonal by Löwdin's method, and our own script averages over energy, so counts and shares are approximate.", "A shell's centre is the mean energy of the middle 80% of its filled states, over all its element's atoms, and its marks are the means around their 10% and 90% points. Its count includes its share of the bonds, so a formally empty shell has one too.", "Energies are from the Fermi level, and states are counted down to −17 eV. A shell may have gaps between its marks, so its centre is a mean and needn't be a level. Weight in a distant band can pull a mark far out, and the centre too.", "Densities of states are of both spins, and are converged to about 5%, except beside narrow peaks and in dips. Those at the Fermi level are averaged over about 0.1 eV, so beside a steep edge they take in its tail.", "The rest of the states lies in shells that aren't named, such as most elements' outer s, or in no orbital, as between the atoms. Most metals' empty p shells aren't projected on, so their neighbours' counts and shares take in part of that weight.", "The empty d shell of Sr is projected on for the shares, and not for the counts.", "The d shell of Sr is wide enough to take in part of the neighbours' states, so its weight at the Fermi level can be too high.", "These states are calculated without spin–orbit coupling, which would split Bi 6p and Sn 5p."], "structure": {"cell": {"a": 4.633, "c": 11.199}, "sites": [["Sr", "2g", 0, 0.5, 0.2608], ["Sn", "1a", 0, 0, 0], ["Bi", "1c", 0.5, 0.5, 0.5], ["Bi", "1d", 0, 0, 0.5], ["Bi", "2g", 0, 0.5, 0.8326]], "relaxed_in": "r²SCAN+rVV10", "starting_structure": "a calculated one from the Alexandria database"}, "values": {"filled_shells": {"Sn 5s": {"electrons_per_atom": 1.5, "centre_eV": -7.74, "lower_mark_eV": -11.5, "upper_mark_eV": -5.5}, "Sn 5p": {"electrons_per_atom": 2.6, "centre_eV": null, "lower_mark_eV": null, "upper_mark_eV": -1.4}, "Bi 6s": {"electrons_per_atom": 1.8, "centre_eV": -10.74, "lower_mark_eV": -11.8, "upper_mark_eV": -7.0}, "Bi 6p": {"electrons_per_atom": 3.7, "centre_eV": -2.11, "lower_mark_eV": -4.8, "upper_mark_eV": -0.6}}, "states_at_the_fermi_level_per_eV_per_atom": 0.29, "mean_states_per_eV_per_atom_in_ranges_from_the_fermi_level": {"−1.5 to 0 eV": 0.62, "−0.3 to 0 eV": 0.3, "0 to 0.3 eV": 0.24, "0 to 1.5 eV": 0.37}, "shares_at_the_fermi_level_percent": {"Bi 6p": 64, "Sr 4d": 25, "Bi 6s": 4, "Sn 5p": 3, "Sn 5s": 1, "the rest": 3}, "states_at_the_fermi_level_per_eV_per_atom_of_its_element": {"Sr 4d": 0.25, "Sn 5s": 0.025, "Sn 5p": 0.052, "Bi 6s": 0.019, "Bi 6p": 0.32}}, "ground_state": {"method": "r²SCAN+rVV10", "program": "our DFT code", "energy_above_hull_meV_per_atom": 80, "magnetic_order": "none"}, "notes_on_the_results": {"notes": ["Part of Sn 5p lies far down, among the s bands, which pull its lower mark down to −9.2 eV, and can pull its centre too, which comes out at −3.27 eV, so neither is given as a value.", "Within 1.5 eV of the Fermi level the density of states, per eV and atom and averaged over about 0.1 eV, is highest (0.88) at −0.90 eV. Within 1.5 eV of the Fermi level it is lowest (0.20) at +0.05 eV.", "The remaining notes are on the crystal's structure and ground state.", "Spin–orbit coupling takes the ground state's density of states at the Fermi level from 0.29 to 0.38 per eV per atom."]}, "run_times": {"this_property": ["Our DFT code, r²SCAN+rVV10 single point with density of states, 2 runs (7 atoms, 256 k-points, 1,176-point k-mesh for the density of states): 15 to 48 s each on 16 vCPUs.", "Of these, the runs added for the analysis of the shells (methods run: r²SCAN+rVV10) used 13 vCPU-minutes.", "Of these, the runs added for the analysis of the Fermi level (methods run: r²SCAN+rVV10) used 4.0 vCPU-minutes.", "A calculation may also rest on runs that weren't added for it."]}}